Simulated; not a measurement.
{"formula": "Sc2MoRh9", "space_group": "P4/mmm", "property": "Bader charges", "method": {"name": "r²SCAN, with Bader's analysis of the density", "program": "our DFT code", "known_error": "In our tests on over 100 crystals, our DFT code's and VASP's mean charges of an element differed by 0.01 e in the median, and by about 0.3 e at most, in perchlorates, where our DFT code's match a calculation with all the electrons."}, "notes": ["Sites are numbered by element in the order of the structure's list, and are given only where an element's atoms differ by 0.05 e or more.", "A Bader charge is not an oxidation state: in a salt it's usually smaller, and in an alloy it also counts how the atoms share the space.", "Our own script averages the atoms' charges, and gives any maximum of the density on a bond between two like atoms of a non-metal or metalloid to those atoms.", "Electrons between the atoms, as in an electride, count as an atom's unless the density has a maximum there."], "structure": {"cell": {"a": 3.866, "c": 11.674}, "sites": [["Sc", "2g", 0, 0, 0.3334], ["Mo", "1a", 0, 0, 0], ["Rh", "1c", 0.5, 0.5, 0], ["Rh", "2e", 0, 0.5, 0.5], ["Rh", "2h", 0.5, 0.5, 0.3301], ["Rh", "4i", 0, 0.5, 0.1578]], "relaxed_in": "r²SCAN", "starting_structure": "a calculated one from the Alexandria database"}, "values": {"mean_charges_e": {"Sc": 1.6, "Mo": 1.07, "Rh": -0.47}, "charges_of_unlike_sites_e": {"Rh1": -0.3, "Rh2": -0.54, "Rh3": -0.58, "Rh4": -0.44}, "mean_basin_volumes_Å3": {"Sc": 9.2, "Mo": 12.3, "Rh": 16.0}}, "ground_state": {"method": "r²SCAN", "program": "our DFT code", "energy_above_hull_meV_per_atom": 15, "magnetic_order": "none"}, "run_times": {"this_property": ["Our DFT code, r²SCAN single point with Bader charges (12 atoms, 486 k-points): 35 s on 4 vCPUs (AMD EPYC)."]}}